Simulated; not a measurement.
{"formula": "CaB6", "space_group": "Pm-3m", "property": "the elastic constants, and the bulk, shear and Young's moduli", "method": {"name": "small strains, starting from the crystal as relaxed in LAK", "program": "VASP 6.6.1", "run_in": "LAK", "as_run": ["VASP strained the relaxed crystal, in LAK."], "in_general": "The cell is strained slightly along each independent direction, its atoms are relaxed, and the elastic constants are read from the stresses, in the ground state's own method and magnetic order. The moduli are Hill's means for a dense polycrystal at 0 K. They say how a perfect crystal gives at first, and nothing of when it yields or breaks. Our DFT code, VASP or ABINIT gives the forces and stresses, and our own scripts fit the constants to them. Outside our DFT code they also relax the atoms, and they correct VASP's stress for its cutoff."}, "notes": ["VASP strained the relaxed crystal, in LAK."], "caution": "Some of these results are doubtful; see the notes after them.", "values": {"bulk_modulus_in_GPa": 155, "shear_modulus_in_GPa": 92, "Young's_modulus_in_GPa": 231}, "structure": {"cell": {"a": 4.148}, "sites": [["Ca", "1a", 0, 0, 0], ["B", "6f", 0.2022, 0.5, 0.5]], "relaxed_in": "LAK", "starting_structure": "a measured one from the Crystallography Open Database"}, "notes_on_the_results": {"notes": ["Elastic constants in GPa (atoms relaxed under strains of about 1%): C₁₁ = 459, C₁₂ = 3.4, C₄₄ = 45.0.", "A polycrystal, by Hill's mean: bulk modulus 155 GPa, shear modulus 92.2 GPa, Young's modulus 231 GPa, Poisson's ratio 0.25. The crystal is so anisotropic that the mean is only a rough guide, since Reuss's and Voigt's bounds put the shear modulus between 66.3 and 118 GPa."]}, "run_times": {"this_calculation": ["The learned potential PET-OMat, finite-difference Hessian to precondition DFT's relaxation, 2 runs (7 atoms): 12 to 14 s each on 4 vCPUs (Intel Xeon).", "VASP, LAK relaxation in a fixed cell for the elastic constants, 2 runs (7 atoms, 16×16×16 k-mesh, 3 steps): 4.3 to 4.4 min each on 16 vCPUs (Intel Xeon).", "Together these used 2.4 vCPU-hours."]}}